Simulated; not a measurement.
{"material": "amorphous SiO₂/largely crystalline HfO₂ with an oxide layer of 75% Ac and 25% Pb", "family": "dipole layers between amorphous silica and largely crystalline hafnia", "design": {"dopant": "Pb", "codopant": "Ac", "share": 75}, "added_cations_1e14_per_cm2": {"Ac": 5.44, "Pb": 1.81}, "method": "Learned potentials made this structure. NEP89 quenched the two films, and PET-MAD relaxed them, and then, with every mass set to 25 u, melted the middle of the stack at 5000 K, held it at 3200 K for 4.5 ps, cooled it to 1400 K in 9 ps and then to 100 K, and relaxed it. r²SCAN at 500 eV (PAW, Γ point, dipole correction) then relaxed it for up to 12 steps, towards 0.12 eV/Å. Atoms tagged 0 stayed where the potentials put them, and those tagged 2 moved as one body. The undoped stacks' and crystalline oxides' values were calculated beforehand in the DFT code, with the same PAW files. A threshold shift is the vacuum step of a blank, which is the same stack with a layer of HfO₂, less this stack's.", "check_against_measurements": "This method missed its check: for six elements, differences between mean shifts were 0.32 V off, where 0.25 was allowed and predicting no change gives 0.44. That supports a large change's direction, and not its size. The other quantities are unchecked. No measured shift was compared for Ac. No measured shift was compared for Pb.", "limits": "There is no silicon channel, gate metal or fixed charge, and the layer was put at the interface by hand. The potentials have no explicit long-range electrostatics. PET-MAD's energies favour large dipoles more than r²SCAN's do, so it probably exaggerates differences between layers. The slab's free faces can set its gap. The melt's height is fixed by an assumed volume for each oxide, which the added thickness mostly repeats.", "note": "This is one small glass. Its step scatters from glass to glass by 0.6 to 1.2 V, depending on the layer, so only the mean of many is a prediction. A state's shares are as the DFT code divides it among the atoms, and another division would give other shares.", "zero_of_the_shifts": "The blank only adds HfO₂ to HfO₂, which should shift nothing, yet its vacuum step lies 0.26 ± 0.05 V from that of the stack with no layer, for an unknown cause. So the zero of these shifts is unsure by about that much, and those from the blank were mostly more negative than the measured ones.", "threshold_shift_of_all_cells_V": {"mean": -0.815, "standard_error": 0.072, "cells": 127, "mean_from_the_stack_with_no_layer": -0.549}, "r2SCAN": {"vacuum_step_hafnia_less_silica_eV": -1.546, "slab_gap_eV": 3.485, "highest_filled_state_shares": {"O": 0.87, "Si": 0.01, "Hf": 0.0, "Ac": 0.12, "Pb": 0.0}, "lowest_empty_state_shares": {"O": 0.4, "Si": 0.0, "Hf": 0.08, "Ac": 0.03, "Pb": 0.49}, "threshold_shift_V": 0.176, "largest_force_left_eV_per_angstrom": 0.256, "dopants": {"Ac": {"effective_coordination_number": 5.33, "oxygen_bond_angstrom": 2.522, "share_of_its_oxygens_on_Si": 0.54, "share_of_its_oxygens_on_Hf": 0.46}, "Pb": {"effective_coordination_number": 2.44, "oxygen_bond_angstrom": 2.234, "share_of_its_oxygens_on_Si": 0.5, "share_of_its_oxygens_on_Hf": 0.5}}, "Si_O_Si_bridges": 42, "oxygens_on_one_Si": 12, "O_O_bonds": 0}, "structure_from_the_learned_potentials": {"cell_angstrom": [10.5, 10.5, 30.0], "elements": "O O Si O O O O Si Si O O Si O O O Si O O Si Si Si O O Si O O O Si O O Si Si O O O O O Si Si O O O Si Si O O Si O O Si O O O O O O O O O Si O Si Si O O O O Si Si O O Si Hf O O O Hf Hf O O O Hf O Hf O Hf Hf O O Hf Hf O O O O Hf O O O O Hf Hf O Hf Hf O O O O O O O O O Hf Hf Hf Hf O O O O O Hf O O Hf O O O O Hf O O O Hf Hf O O O Hf O O O Ac O O Ac Ac O O Pb O Ac O O O Ac Ac Pb O O O", "tags": "1000101110101100011011011111001100111011010100010001010111100101000010001122121211112122222221222112121221121122111212221221111111121222112212211111111111111111111", "positions_angstrom": [[9.255, 3.636, 15.16], [0.514, 7.755, 8.109], [7.578, 5.099, 6.148], [5.448, 2.96, 7.502], [3.208, 7.904, 11.15], [6.96, 9.418, 5.93], [8.468, 10.107, 13.037], [7.981, 3.69, 14.212], [2.597, 0.562, 9.491], [1.35, 4.02, 5.563], [0.375, 9.251, 13.751], [0.034, 3.964, 6.548], [1.259, 1.461, 9.588], [4.689, 9.446, 12.612], [3.249, 5.728, 5.793], [6.077, 6.374, 8.401], [7.47, 6.648, 5.574], [9.788, 6.231, 9.732], [10.23, 1.261, 10.13], [3.808, 7.034, 6.558], [8.63, 3.689, 11.322], [9.735, 2.734, 10.621], [5.039, 7.69, 5.729], [10.077, 0.044, 13.086], [5.276, 9.417, 20.192], [6.035, 1.196, 10.799], [7.414, 3.856, 10.275], [5.946, 4.49, 10.585], [6.71, 7.757, 7.834], [0.316, 5.029, 7.739], [6.29, 10.431, 9.853], [3.988, 9.342, 11.187], [4.504, 6.445, 7.932], [2.979, 3.756, 7.634], [10.329, 0.307, 11.451], [4.966, 9.428, 9.884], [0.809, 6.829, 11.825], [4.164, 3.02, 8.459], [9.81, 6.505, 11.321], [0.209, 0.196, 18.882], [4.05, 3.232, 5.311], [1.94, 6.086, 9.608], [5.555, 2.891, 5.895], [0.179, 8.748, 15.325], [9.461, 0.794, 8.742], [3.743, 1.508, 8.867], [9.966, 0.881, 7.212], [7.371, 9.477, 10.686], [0.534, 10.145, 6.899], [2.902, 4.169, 6.043], [2.411, 9.718, 8.639], [6.036, 6.042, 9.991], [6.595, 4.036, 5.383], [9.26, 5.089, 11.9], [0.008, 2.388, 6.935], [6.986, 8.012, 13.146], [9.021, 7.814, 11.691], [5.645, 4.491, 12.129], [5.12, 7.489, 15.301], [0.559, 6.25, 8.75], [9.084, 4.483, 5.982], [7.877, 8.865, 12.109], [1.488, 8.949, 7.553], [4.629, 3.801, 9.816], [8.576, 0.774, 6.402], [6.12, 1.372, 5.72], [6.996, 5.216, 7.683], [7.029, 0.372, 6.656], [2.246, 6.608, 11.134], [2.605, 8.134, 6.667], [6.599, 0.377, 8.281], [6.583, 7.89, 6.21], [4.003, 0.386, 20.61], [8.161, 5.659, 21.014], [6.462, 5.614, 24.681], [1.543, 0.366, 22.875], [3.967, 3.746, 20.438], [2.654, 9.113, 23.157], [8.407, 3.898, 19.048], [9.32, 3.865, 22.677], [7.065, 5.037, 14.533], [1.576, 1.949, 18.906], [0.353, 7.622, 18.755], [9.617, 3.982, 20.666], [4.02, 2.116, 24.646], [4.049, 7.467, 20.426], [0.068, 0.363, 24.262], [4.073, 0.367, 22.681], [9.269, 2.116, 24.637], [2.657, 2.116, 23.166], [7.904, 5.614, 23.153], [9.267, 5.619, 24.633], [6.464, 9.109, 24.682], [3.315, 5.632, 20.889], [1.211, 2.114, 24.689], [5.319, 0.361, 24.266], [4.071, 3.863, 22.682], [8.168, 9.125, 20.965], [0.144, 2.297, 20.279], [6.79, 3.862, 22.874], [6.969, 8.956, 19.227], [5.318, 7.361, 24.26], [2.86, 0.313, 18.877], [5.318, 3.862, 24.267], [7.906, 2.113, 23.159], [8.288, 7.362, 18.93], [5.787, 4.197, 19.664], [1.541, 3.864, 22.876], [4.231, 3.949, 15.756], [5.266, 1.861, 20.27], [9.318, 7.363, 22.67], [6.79, 0.363, 22.872], [0.213, 5.579, 20.513], [2.81, 9.116, 21.013], [6.082, 3.942, 16.185], [0.066, 3.864, 24.265], [1.477, 9.153, 19.315], [2.654, 5.616, 23.16], [1.21, 5.617, 24.683], [9.322, 0.368, 22.675], [1.597, 8.754, 16.186], [4.068, 7.362, 22.676], [6.463, 2.11, 24.686], [7.136, 5.62, 19.158], [8.199, 2.119, 21.053], [6.798, 5.567, 17.185], [9.421, 0.342, 20.516], [0.172, 9.098, 20.858], [0.89, 2.181, 17.082], [6.496, 9.042, 17.315], [4.094, 0.702, 15.284], [0.065, 7.364, 24.257], [3.097, 7.909, 18.711], [1.537, 7.364, 22.865], [4.02, 9.112, 24.632], [7.904, 9.113, 23.152], [6.973, 2.354, 19.371], [6.69, 2.474, 17.423], [6.788, 7.363, 22.864], [1.212, 9.111, 24.682], [9.666, 7.3, 20.505], [9.27, 9.115, 24.627], [4.019, 5.617, 24.637], [5.814, 7.069, 19.636], [5.043, 6.625, 13.154], [2.95, 0.1, 11.002], [6.917, 2.552, 14.831], [5.498, 1.293, 13.101], [4.134, 9.208, 16.51], [8.1, 3.048, 12.708], [2.798, 2.07, 21.042], [2.558, 3.431, 11.355], [2.875, 3.467, 18.832], [2.538, 2.385, 15.208], [3.02, 5.524, 12.027], [10.391, 1.275, 14.061], [9.439, 9.604, 15.95], [9.186, 1.472, 16.292], [7.612, 7.488, 15.721], [1.22, 6.498, 17.073], [3.458, 2.486, 13.027], [10.157, 7.193, 15.487], [7.876, 0.43, 19.099]]}, "structure_after_r2SCAN": {"cell_angstrom": [10.5, 10.5, 30.0], "elements": "O O Si O O O O Si Si O O Si O O O Si O O Si Si Si O O Si O O O Si O O Si Si O O O O O Si Si O O O Si Si O O Si O O Si O O O O O O O O O Si O Si Si O O O O Si Si O O Si Hf O O O Hf Hf O O O Hf O Hf O Hf Hf O O Hf Hf O O O O Hf O O O O Hf Hf O Hf Hf O O O O O O O O O Hf Hf Hf Hf O O O O O Hf O O Hf O O O O Hf O O O Hf Hf O O O Hf O O O Ac O O Ac Ac O O Pb O Ac O O O Ac Ac Pb O O O", "tags": "1000101110101100011011011111001100111011010100010001010111100101000010001122121211112122222221222112121221121122111212221221111111121222112212211111111111111111111", "positions_angstrom": [[9.213, 3.816, 15.042], [0.514, 7.755, 8.109], [7.578, 5.099, 6.148], [5.448, 2.96, 7.502], [3.22, 7.987, 11.227], [6.96, 9.418, 5.93], [8.453, 10.155, 12.986], [7.928, 3.83, 14.122], [2.591, 0.566, 9.489], [1.35, 4.02, 5.563], [0.345, 9.39, 13.812], [0.034, 3.964, 6.548], [1.248, 1.469, 9.539], [4.659, 9.659, 12.677], [3.249, 5.728, 5.793], [6.077, 6.374, 8.401], [7.47, 6.648, 5.574], [9.783, 6.23, 9.714], [10.229, 1.284, 10.118], [3.808, 7.034, 6.558], [8.631, 3.734, 11.279], [9.747, 2.776, 10.583], [5.039, 7.69, 5.729], [10.03, 0.139, 13.073], [4.884, 9.732, 19.933], [5.991, 1.296, 10.74], [7.426, 3.891, 10.214], [5.937, 4.463, 10.548], [6.71, 7.757, 7.834], [0.316, 5.029, 7.739], [6.266, 10.499, 9.862], [3.996, 9.441, 11.26], [4.504, 6.445, 7.932], [2.979, 3.756, 7.634], [10.343, 0.352, 11.439], [4.959, 9.475, 9.936], [0.782, 6.933, 11.783], [4.164, 3.02, 8.459], [9.783, 6.57, 11.293], [-0.192, 0.561, 18.508], [4.05, 3.232, 5.311], [1.959, 6.201, 9.58], [5.555, 2.891, 5.895], [-0.044, 8.959, 15.37], [9.461, 0.794, 8.742], [3.743, 1.508, 8.867], [9.966, 0.881, 7.212], [7.393, 9.573, 10.631], [0.534, 10.145, 6.899], [2.902, 4.169, 6.043], [2.411, 9.718, 8.639], [6.025, 6.035, 9.992], [6.595, 4.036, 5.383], [9.261, 5.138, 11.869], [0.008, 2.388, 6.935], [6.918, 8.069, 13.053], [8.975, 7.873, 11.623], [5.6, 4.348, 12.08], [4.925, 7.667, 15.146], [0.559, 6.25, 8.75], [9.084, 4.483, 5.982], [7.836, 8.935, 12.06], [1.488, 8.949, 7.553], [4.608, 3.843, 9.771], [8.576, 0.774, 6.402], [6.12, 1.372, 5.72], [6.996, 5.216, 7.683], [7.029, 0.372, 6.656], [2.234, 6.718, 11.119], [2.605, 8.134, 6.667], [6.599, 0.377, 8.281], [6.583, 7.89, 6.21], [3.587, 0.677, 20.301], [7.781, 5.963, 20.73], [6.076, 5.931, 24.382], [1.157, 0.683, 22.576], [3.584, 4.073, 20.172], [2.268, 9.43, 22.858], [7.989, 4.172, 18.746], [8.934, 4.181, 22.377], [7.0, 5.185, 14.367], [1.241, 2.284, 18.655], [0.018, 7.782, 18.511], [9.2, 4.265, 20.365], [3.634, 2.433, 24.346], [3.658, 7.795, 20.132], [-0.318, 0.68, 23.963], [3.687, 0.684, 22.382], [8.882, 2.433, 24.337], [2.271, 2.433, 22.866], [7.518, 5.93, 22.854], [8.881, 5.936, 24.333], [6.077, 9.426, 24.382], [2.926, 5.96, 20.625], [0.825, 2.431, 24.39], [4.932, 0.677, 23.967], [3.684, 4.18, 22.382], [7.781, 9.441, 20.689], [-0.244, 2.588, 20.007], [6.403, 4.178, 22.575], [6.572, 9.256, 18.964], [4.931, 7.678, 23.96], [2.494, 0.639, 18.571], [4.932, 4.179, 23.968], [7.52, 2.43, 22.86], [7.909, 7.669, 18.63], [5.419, 4.529, 19.506], [1.154, 4.181, 22.576], [4.076, 4.353, 15.082], [4.85, 2.18, 20.057], [8.932, 7.68, 22.371], [6.404, 0.679, 22.572], [-0.185, 5.846, 20.246], [2.394, 9.421, 20.686], [5.793, 4.175, 15.89], [-0.321, 4.181, 23.965], [1.085, 9.445, 18.784], [2.268, 5.932, 22.86], [0.824, 5.933, 24.384], [8.936, 0.684, 22.375], [1.213, 9.2, 16.419], [3.682, 7.678, 22.376], [6.077, 2.427, 24.386], [6.732, 5.922, 18.894], [7.806, 2.442, 20.784], [6.41, 5.783, 16.955], [9.061, 0.659, 20.187], [-0.221, 9.429, 20.41], [0.603, 2.577, 16.865], [6.137, 9.413, 17.073], [3.711, 1.121, 15.044], [-0.321, 7.68, 23.957], [2.746, 8.149, 18.402], [1.151, 7.681, 22.565], [3.634, 9.429, 24.332], [7.518, 9.43, 22.852], [6.531, 2.66, 19.117], [6.046, 2.733, 17.245], [6.402, 7.68, 22.565], [0.826, 9.428, 24.382], [9.299, 7.604, 20.192], [8.883, 9.431, 24.328], [3.632, 5.933, 24.338], [5.445, 7.392, 19.384], [4.973, 6.548, 13.106], [2.906, 0.137, 11.003], [6.85, 2.719, 14.765], [5.177, 1.681, 12.973], [3.839, 9.518, 16.092], [8.077, 3.11, 12.652], [2.39, 2.384, 20.75], [2.241, 3.632, 11.017], [2.503, 3.85, 18.566], [2.073, 2.779, 14.845], [2.955, 5.561, 11.949], [10.32, 1.404, 14.006], [9.116, 9.756, 15.812], [8.928, 1.649, 16.235], [7.383, 7.744, 15.601], [1.067, 6.567, 17.032], [2.989, 2.621, 12.663], [10.087, 7.375, 15.488], [7.515, 0.763, 18.817]]}, "run_times": ["melt and quench of 2 cells with the learned potential PET-MAD, 64 runs (163 atoms): 2,033 to 6,212 s each on 4 vCPUs (AMD EPYC, Intel Xeon).", "r²SCAN relaxation, 128 runs (163 atoms): 341 to 1,994 s each on 16 vCPUs (AMD EPYC, Intel Xeon).", "HSE06 single point, 4 runs (163 atoms): 802 to 1,280 s each on 16 vCPUs (AMD EPYC, Intel Xeon)."]}